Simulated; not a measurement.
{"formula": "SnS2", "space_group": "P-3m1", "property": "the elastic constants, and the bulk, shear and Young's moduli", "method": {"name": "small strains, starting from the crystal as relaxed in BEEF-vdW", "program": "VASP 6.6.1", "run_in": "BEEF-vdW", "as_run": ["VASP strained the relaxed crystal, in BEEF-vdW."], "by_quantity": ["bulk modulus: BEEF-vdW, Hill's mean"], "in_general": "The cell is strained slightly along each independent direction, its atoms are relaxed, and the elastic constants are read from the stresses, in the ground state's own method and magnetic order. The moduli are Hill's means for a dense polycrystal at 0 K. They say how a perfect crystal gives at first, and nothing of when it yields or breaks. Our DFT code, VASP or ABINIT gives the forces and stresses, and our own scripts fit the constants to them. Outside our DFT code they also relax the atoms, and they correct VASP's stress for its cutoff."}, "notes": ["VASP strained the relaxed crystal, in BEEF-vdW."], "caution": "Some of these results are doubtful; see the notes after them.", "structure": {"cell": {"a": 3.72, "c": 6.413}, "sites": [["Sn", "1a", 0, 0, 0], ["S", "2d", "1/3", "2/3", 0.2303]], "relaxed_in": "BEEF-vdW", "starting_structure": "a measured one from the Crystallography Open Database"}, "values": {"bulk_modulus_in_GPa": 25, "shear_modulus_in_GPa": 15, "Young's_modulus_in_GPa": 37}, "notes_on_the_results": {"notes": ["Elastic constants in GPa (atoms relaxed under strains of about 1%, x along a and y in the plane of a and b): C₁₁ = 106, C₁₂ = 26.6, C₁₃ = 5.8, C₃₃ = 17.5, C₄₄ = 3.7, C₁₄ = −0.3.", "A polycrystal, by Hill's mean: bulk modulus 24.8 GPa, shear modulus 14.8 GPa, Young's modulus 37.0 GPa, Poisson's ratio 0.25. The crystal is so anisotropic that the mean is only a rough guide, since Reuss's and Voigt's bounds put the bulk modulus between 15.6 and 34.1 GPa and the shear modulus between 7.3 and 22.3 GPa."]}, "run_times": {"this_calculation": ["The learned potential PET-OMat, finite-difference Hessian to precondition DFT's relaxation, 5 runs (3 atoms): 8 to 9 s each on 4 vCPUs (AMD EPYC), summing to 44 s.", "VASP, BEEF-vdW relaxation in a fixed cell for the elastic constants, 5 runs (3 atoms, 288 k-points): from 30 s (1 step) to 87 s (3 steps) on 16 vCPUs (AMD EPYC), summing to 5.9 min.", "Together these used 97 vCPU-minutes."]}}